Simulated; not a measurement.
{"formula": "Ni8Al2Sn", "space_group": "C2/m", "property": "orbital make-up of the electronic states", "method": {"name": "r²SCAN, with Löwdin's projections of the states", "program": "our DFT code", "known_error": "In our tests on 61 crystals, our DFT code and VASP agreed within 0.05 eV on a centre and 1 point on a share nine times in ten, but another choice of orbitals often changes a share by 10 to 60% of itself, and typically moves a centre by 0.1 eV, or by 0.3 for an early metal's d and 0.7 for a metal's p."}, "notes": ["Our DFT code projects the states on free atoms' orbitals, made orthogonal by Löwdin's method, and our own script averages over energy, so counts and shares are approximate.", "A shell's centre is the mean energy of the middle 80% of its filled states, over all its element's atoms, and its marks are the means around their 10% and 90% points. Its count includes its share of the bonds, so a formally empty shell has one too.", "Energies are from the Fermi level, and states are counted down to −12 eV, or −17 for Al 3p, Sn 5s and Sn 5p. A shell may have gaps between its marks, so its centre is a mean and needn't be a level. Weight in a distant band can pull a mark far out, and the centre too.", "Densities of states are of both spins, and are converged to about 5%, except beside narrow peaks and in dips. Those at the Fermi level are averaged over about 0.1 eV, so beside a steep edge they take in its tail.", "The rest of the states lies in shells that aren't named, such as most elements' outer s, or in no orbital, as between the atoms. Most metals' empty p shells aren't projected on, so their neighbours' counts and shares take in part of that weight.", "These states are calculated without spin–orbit coupling, which would split Sn 5p."], "values": {"filled_shells": {"Ni 3d": {"electrons_per_atom": 8.9, "centre_eV": -1.9, "lower_mark_eV": -3.6, "upper_mark_eV": -0.6}, "Al 3p": {"electrons_per_atom": 2.5, "centre_eV": -4.27, "lower_mark_eV": -7.7, "upper_mark_eV": -1.5}, "Sn 5s": {"electrons_per_atom": 1.4, "centre_eV": -8.82, "lower_mark_eV": -10.7, "upper_mark_eV": -4.2}, "Sn 5p": {"electrons_per_atom": 3.0, "centre_eV": -4.51, "lower_mark_eV": -7.1, "upper_mark_eV": -1.8}}, "states_at_the_fermi_level_per_eV_per_atom": 0.76, "mean_states_per_eV_per_atom_in_ranges_from_the_fermi_level": {"−1.5 to 0 eV": 1.89, "−0.3 to 0 eV": 0.99, "0 to 0.3 eV": 0.64, "0 to 1.5 eV": 0.43}, "shares_at_the_fermi_level_percent": {"Ni 3d": 81, "Al 3p": 6, "Sn 5p": 3, "Sn 5s": 1, "the rest": 9}, "states_at_the_fermi_level_per_eV_per_atom_of_its_element": {"Ni 3d": 0.85, "Al 3p": 0.26, "Sn 5s": 0.073, "Sn 5p": 0.23}}, "structure": {"cell": {"a": 12.804, "b": 3.667, "c": 5.701, "beta": 106.28}, "sites": [["Ni", "4i", 0.0944, 0, 0.4691], ["Ni", "4i", 0.183, 0, 0.9135], ["Ni", "4i", 0.3538, 0, 0.7975], ["Ni", "4i", 0.4573, 0, 0.2848], ["Al", "4i", 0.2778, 0, 0.3462], ["Sn", "2a", 0, 0, 0]], "relaxed_in": "r²SCAN", "starting_structure": "a calculated one from the Alexandria database"}, "ground_state": {"method": "r²SCAN", "program": "our DFT code", "energy_above_hull_meV_per_atom": 82, "magnetic_order": "none"}, "notes_on_the_results": {"notes": ["Within 1.5 eV of the Fermi level the density of states, per eV and atom and averaged over about 0.1 eV, is highest (2.70) at −1.10 eV. Within 1.5 eV of the Fermi level it is lowest (0.26) at the upper end of that range."]}, "run_times": {"this_property": ["Our DFT code, r²SCAN single point with density of states (11 atoms, 700 k-points, 4,332-point k-mesh for the density of states): 2.0 min on 16 vCPUs (Intel Xeon)."]}}